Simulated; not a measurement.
{"formula": "Fe2CoPt2", "space_group": "C2/m", "property": "magnetic ground state among collinear orders", "method": {"name": "r²SCAN", "program": "dft", "known_error": "On metals of V to Ni other than oxides and halides in our tests, it told rightly whether a magnet has a net moment or is an antiferromagnet in 82 of 96, made strong magnets' net moments 14% too large on average, and gave moments to 13 of 22 that have no magnetic order. Its competing phases and elements may have used any of our builds. Put on one zero, their energies agreed within 0.13 meV per atom in nine of ten, but about one magnetic run in fifty ended in another state."}, "notes": ["The moments are spins alone, and a site's is that within a sphere whose radius is about 0.4 of its atom's shortest bond.", "The values with spin–orbit coupling rest on a further run, with no atom moved and the spins started along c. All the others leave it out.", "Moments that are too large can reverse the polarisation's sign, as they do in iron.", "r²SCAN puts the magnetic metals Cr, Fe and Co too low in energy beside many of their compounds, so one that has been made can seem unstable, most of all where that element is among its competing phases.", "In our tests r²SCAN made most magnetic metals' net moments too large, a few by over half. A weak moment can be several times too large, and even a large one may not be real."], "caution": "Some of these results are doubtful; see the notes after them.", "structure": {"cell": {"a": 8.388, "b": 3.705, "c": 5.931, "beta": 133.3}, "sites": [["Fe", "4i", 0.4071, 0, 0.199], ["Co", "2a", 0, 0, 0], ["Pt", "4i", 0.2045, 0, 0.6151]], "relaxed_in": "r²SCAN", "starting_structure": "a calculated one from the Alexandria database"}, "values": {"magnetic_order": "ferromagnetic", "kind_of_order_is_decided_in_this_method": true, "net_moment_μB_per_formula_unit": 8.77, "magnetisation_T": 1.52, "site_moments_μB": {"Fe": 3.22, "Co": 2.01, "Pt": 0.37}, "spin_polarisation_at_fermi_level_percent": -49, "with_spin_orbit": {"sizes_of_spin_moments_μB": {"Fe": 3.21, "Co": 2.0, "Pt": 0.36}, "net_spin_moment_μB_per_formula_unit": 8.72}, "without_it_on_the_same_k_points": {"sizes_of_spin_moments_μB": {"Fe": 3.22, "Co": 2.01, "Pt": 0.37}, "net_spin_moment_μB_per_formula_unit": 8.77}, "list_of_orders": [{"order": "parallel spins", "energy_meV_per_magnetic_atom": 0}, {"order": "spins opposed in none of the Co–Fe pairs at 2.59 Å, none of the Fe–Fe pairs at 2.72 Å, all at 2.75 Å and none at 3.62 Å", "energy_meV_per_magnetic_atom": 88}, {"order": "spins opposed in none of the Co–Fe pairs at 2.59 Å, all of the Fe–Fe pairs at 2.72 Å, all at 2.75 Å and none at 3.62 Å", "energy_meV_per_magnetic_atom": 176}, {"order": "spins opposed in all of the Co–Fe pairs at 2.59 Å, all of the Fe–Fe pairs at 2.72 Å, all at 2.75 Å and none at 3.62 Å", "energy_meV_per_magnetic_atom": 221}, {"order": "Co opposed to Fe (spins opposed in all of the Co–Fe pairs at 2.59 Å, none of the Fe–Fe pairs at 2.72 Å, none at 2.75 Å and none at 3.62 Å) (1.6 μB on Co)", "energy_meV_per_magnetic_atom": 226}]}, "ground_state": {"method": "r²SCAN", "program": "dft", "energy_above_hull_meV_per_atom": 72}, "notes_on_the_results": {"notes": ["By their coarse meshes of k-points, the list's energies can be several meV off.", "The polarisation is averaged over about 0.1 eV, and is negative since it favours the minority spin.", "This is the lowest state found from 16 collinear starts. The list's distances and energies, per Fe or Co atom, are from rougher runs with fewer k-points, on the structure relaxed from parallel spins. With the two compared states relaxed and with the full k-points, the best other state lies 84 meV per Fe or Co atom higher. The list leaves out further states, from +177 up."]}}